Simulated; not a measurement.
{"material": "amorphous Si₀.₆Mg₀.₄O₁.₆ on 4H-SiC", "family": "amorphous insulators on GaN and silicon carbide", "design": {"channel": "4H-SiC", "host": "Si", "guest": "Mg", "share": 0.4, "nitrogen": 0}, "what": "one periodic stack of amorphous Si₀.₆Mg₀.₄O₁.₆ and 4H-SiC(0001), with two interfaces", "formula": "Mg17C120H24O81Si146", "method": "Quenched from the melt with the learned potential PET-MAD, and partly relaxed in r²SCAN with the channel's inner planes held. The barriers use this stack's line-up, HSE06 edges for the channel, and dielectric-dependent PBE0 edges for the vibrating glass. The channel is two mirrored halves, whose backs are capped with hydrogen and face each other across a gap.", "check_against_measurements": {"summary": "Barriers for holes were compared with 18 photoemission values from three groups, mostly of simple oxides on GaN. A change of insulator within one group's values was 0.63 eV off, against 1.03 eV for predicting no change, but among the metal oxides alone it was hardly better than predicting no change. Barriers for electrons failed the same check (1.6 eV off, no better than no change), and oxynitrides, the interface's own dipole and the other properties are unchecked.", "properties": {"barrier for holes": {"bar": "missed, with an error in a change of 0.63 eV, where 0.5 was allowed and predicting no change gives 1.03", "least_change_taken_as_resolved": "0.65 eV"}}, "failed": {"barrier for electrons": "an error in a change of 1.63 eV, against a bar of 0.50 and 1.60 for predicting no change"}}, "known_limit": "Against 12 measured cases on GaN and SiC, ten of this method's conduction edges were within about 0.8 eV, as often high as low. MgO's was about 3 eV too low, and that of an oxide of Al and Ti 1.5 eV too high. So a change in the barrier for electrons between insulators was no better than predicting none.", "caveats": ["By our own rule, a cell is partly crystallised if its cations' strongest Bragg peak is over half a perfect crystal's. Glassy ones have 0.15 to 0.4 of it, and some lie between.", "The hybrid's gaps of these glasses can miss those of real films by about 2 eV either way. Silica's is 9.9 eV against a measured 8.9 (Afanas'ev and Stesmans, 2000), and MgO's barriers on GaN are 2.3 eV for holes and 0.1 for electrons, against a measured 1.2 and 2.8 (Supardan and colleagues, 2019)."], "against_photoemission": "This very pair wasn't compared. In the check's SiO₂ on 4H-SiC, the insulator's conduction edge over the channel's valence edge is 0.13 eV above one group's measured value, and the barrier for holes is 0.88 eV above one group's measured value. This design may miss by another amount.", "quench_ps": 13.8, "partly_crystallised": false, "strongest_bragg_peak_of_the_cations": 0.201, "barriers_ev": {"electrons": 2.393, "holes": 2.474}, "r2scan_gap_at_one_k_point_ev": 2.678, "largest_force_left_ev_angstrom": 0.119, "structure_from_learned_potential": {"lattice_angstrom": [[9.228, 5.328, 0.0], [-9.228, 5.328, 0.0], [0.0, 0.0, 45.947]], "sites_fractional": [["Si", 0.0019, 0.4987, 0.5967], ["Si", 0.1713, 0.8392, 0.5972], ["Si", 0.9981, 0.0018, 0.5963], ["Si", 0.1694, 0.3425, 0.5948], ["Si", 0.3375, 0.6716, 0.5944], ["Si", 0.3335, 0.1677, 0.5962], ["Si", 0.5004, 0.4976, 0.599], ["Si", 0.6609, 0.8276, 0.5965], ["Si", 0.5035, 0.9959, 0.5944], ["Si", 0.6667, 0.3325, 0.5982], ["Si", 0.8383, 0.6668, 0.598], ["Si", 0.8387, 0.1709, 0.5964], ["C", 0.1662, 0.6694, 0.5835], ["C", 0.3366, 0.0021, 0.5831], ["C", 0.167, 0.1701, 0.5833], ["C", 0.3386, 0.5034, 0.5826], ["C", 0.5025, 0.8336, 0.58], ["C", 0.5004, 0.3329, 0.5835], ["C", 0.6686, 0.664, 0.5843], ["C", 0.8304, 0.9991, 0.5836], ["C", 0.6693, 0.1676, 0.5836], ["C", 0.8345, 0.4987, 0.5836], ["C", 0.0031, 0.8362, 0.5837], ["C", 0.0013, 0.3349, 0.5815], ["Si", 0.1659, 0.6673, 0.5418], ["Si", 0.3336, 0.0002, 0.5415], ["Si", 0.1667, 0.1673, 0.5417], ["Si", 0.335, 0.5006, 0.5416], ["Si", 0.5007, 0.8334, 0.5404], ["Si", 0.5002, 0.3336, 0.5421], ["Si", 0.6666, 0.6656, 0.5424], ["Si", 0.8323, 0.9997, 0.5419], ["Si", 0.6675, 0.1673, 0.5419], ["Si", 0.8332, 0.4996, 0.5422], ["Si", 0.0003, 0.8334, 0.542], ["Si", 0.9999, 0.3336, 0.541], ["C", 0.1667, 0.5, 0.5281], ["C", 0.3333, 0.8333, 0.5281], ["C", 0.1667, 1.0, 0.5281], ["C", 0.3333, 0.3333, 0.5281], ["C", 0.5, 0.6667, 0.5281], ["C", 0.5, 0.1667, 0.5281], ["C", 0.6667, 0.5, 0.5281], ["C", 0.8333, 0.8333, 0.5281], ["C", 0.6667, 1.0, 0.5281], ["C", 0.8333, 0.3333, 0.5281], ["C", 0.0, 0.6667, 0.5281], ["C", 0.0, 0.1667, 0.5281], ["Si", 0.1667, 0.5, 0.4868], ["Si", 0.3333, 0.8333, 0.4868], ["Si", 0.1667, 1.0, 0.4868], ["Si", 0.3333, 0.3333, 0.4868], ["Si", 0.5, 0.6667, 0.4868], ["Si", 0.5, 0.1667, 0.4868], ["Si", 0.6667, 0.5, 0.4868], ["Si", 0.8333, 0.8333, 0.4868], ["Si", 0.6667, 1.0, 0.4868], ["Si", 0.8333, 0.3333, 0.4868], ["Si", 0.0, 0.6667, 0.4868], ["Si", 0.0, 0.1667, 0.4868], ["C", 0.1667, 0.6667, 0.4731], ["C", 0.3333, 0.0, 0.4731], ["C", 0.1667, 0.1667, 0.4731], ["C", 0.3333, 0.5, 0.4731], ["C", 0.5, 0.8333, 0.4731], ["C", 0.5, 0.3333, 0.4731], ["C", 0.6667, 0.6667, 0.4731], ["C", 0.8333, 0.0, 0.4731], ["C", 0.6667, 0.1667, 0.4731], ["C", 0.8333, 0.5, 0.4731], ["C", 0.0, 0.8333, 0.4731], ["C", 0.0, 0.3333, 0.4731], ["Si", 0.1667, 0.6667, 0.432], ["Si", 0.3333, 0.0, 0.432], ["Si", 0.1667, 0.1667, 0.432], ["Si", 0.3333, 0.5, 0.432], ["Si", 0.5, 0.8333, 0.432], ["Si", 0.5, 0.3333, 0.432], ["Si", 0.6667, 0.6667, 0.432], ["Si", 0.8333, 0.0, 0.432], ["Si", 0.6667, 0.1667, 0.432], ["Si", 0.8333, 0.5, 0.432], ["Si", 0.0, 0.8333, 0.432], ["Si", 0.0, 0.3333, 0.432], ["C", 1.0, 0.5, 0.4185], ["C", 0.1667, 0.8333, 0.4185], ["C", 0.0, 0.0, 0.4185], ["C", 0.1667, 0.3333, 0.4185], ["C", 0.3333, 0.6667, 0.4185], ["C", 0.3333, 0.1667, 0.4185], ["C", 0.5, 0.5, 0.4185], ["C", 0.6667, 0.8333, 0.4185], ["C", 0.5, 1.0, 0.4185], ["C", 0.6667, 0.3333, 0.4185], ["C", 0.8333, 0.6667, 0.4185], ["C", 0.8333, 0.1667, 0.4185], ["Si", 1.0, 0.5, 0.3772], ["Si", 0.1667, 0.8333, 0.3772], ["Si", 0.0, 0.0, 0.3772], ["Si", 0.1667, 0.3333, 0.3772], ["Si", 0.3333, 0.6667, 0.3772], ["Si", 0.3333, 0.1667, 0.3772], ["Si", 0.5, 0.5, 0.3772], ["Si", 0.6667, 0.8333, 0.3772], ["Si", 0.5, 1.0, 0.3772], ["Si", 0.6667, 0.3333, 0.3772], ["Si", 0.8333, 0.6667, 0.3772], ["Si", 0.8333, 0.1667, 0.3772], ["C", 0.1667, 0.6667, 0.3635], ["C", 0.3333, 0.0, 0.3635], ["C", 0.1667, 0.1667, 0.3635], ["C", 0.3333, 0.5, 0.3635], ["C", 0.5, 0.8333, 0.3635], ["C", 0.5, 0.3333, 0.3635], ["C", 0.6667, 0.6667, 0.3635], ["C", 0.8333, 0.0, 0.3635], ["C", 0.6667, 0.1667, 0.3635], ["C", 0.8333, 0.5, 0.3635], ["C", 0.0, 0.8333, 0.3635], ["C", 0.0, 0.3333, 0.3635], ["H", 0.1667, 0.6667, 0.3402], ["H", 0.3333, 0.0, 0.3402], ["H", 0.1667, 0.1667, 0.3402], ["H", 0.3333, 0.5, 0.3402], ["H", 0.5, 0.8333, 0.3402], ["H", 0.5, 0.3333, 0.3402], ["H", 0.6667, 0.6667, 0.3402], ["H", 0.8333, 0.0, 0.3402], ["H", 0.6667, 0.1667, 0.3402], ["H", 0.8333, 0.5, 0.3402], ["H", 0.0, 0.8333, 0.3402], ["H", 0.0, 0.3333, 0.3402], ["Si", 0.9956, 0.4962, 0.9995], ["Si", 0.1631, 0.8398, 0.9985], ["Si", 0.999, 0.0007, 0.9998], ["Si", 0.1629, 0.3351, 0.0001], ["Si", 0.3308, 0.6712, 0.9962], ["Si", 0.334, 0.1729, 1.0], ["Si", 0.501, 0.5029, 0.0012], ["Si", 0.6657, 0.8349, 0.0022], ["Si", 0.4991, 0.0032, 0.0012], ["Si", 0.6647, 0.3282, 0.9992], ["Si", 0.8286, 0.6668, 0.0007], ["Si", 0.8334, 0.1674, 0.0033], ["C", 0.1633, 0.6691, 0.011], ["C", 0.3307, 0.0027, 0.0133], ["C", 0.1652, 0.1687, 0.0132], ["C", 0.3316, 0.503, 0.012], ["C", 0.4967, 0.8338, 0.0131], ["C", 0.5018, 0.3355, 0.0136], ["C", 0.6657, 0.6684, 0.0154], ["C", 0.8335, 0.0001, 0.0143], ["C", 0.6659, 0.1668, 0.0151], ["C", 0.8303, 0.4991, 0.0123], ["C", 0.9965, 0.8332, 0.0136], ["C", 0.9999, 0.3359, 0.0154], ["Si", 0.1663, 0.6672, 0.0537], ["Si", 0.3325, 0.0003, 0.0547], ["Si", 0.1664, 0.167, 0.0547], ["Si", 0.3328, 0.501, 0.0541], ["Si", 0.4987, 0.8327, 0.0546], ["Si", 0.5005, 0.3335, 0.0548], ["Si", 0.6667, 0.6669, 0.0557], ["Si", 0.8337, 0.9998, 0.0554], ["Si", 0.6664, 0.1669, 0.0555], ["Si", 0.8327, 0.4996, 0.0544], ["Si", 0.9995, 0.8332, 0.0548], ["Si", 0.0005, 0.3343, 0.0556], ["C", 0.1667, 0.5, 0.0684], ["C", 0.3333, 0.8333, 0.0684], ["C", 0.1667, 1.0, 0.0684], ["C", 0.3333, 0.3333, 0.0684], ["C", 0.5, 0.6667, 0.0684], ["C", 0.5, 0.1667, 0.0684], ["C", 0.6667, 0.5, 0.0684], ["C", 0.8333, 0.8333, 0.0684], ["C", 0.6667, 1.0, 0.0684], ["C", 0.8333, 0.3333, 0.0684], ["C", 0.0, 0.6667, 0.0684], ["C", 0.0, 0.1667, 0.0684], ["Si", 0.1667, 0.5, 0.1096], ["Si", 0.3333, 0.8333, 0.1096], ["Si", 0.1667, 1.0, 0.1096], ["Si", 0.3333, 0.3333, 0.1096], ["Si", 0.5, 0.6667, 0.1096], ["Si", 0.5, 0.1667, 0.1096], ["Si", 0.6667, 0.5, 0.1096], ["Si", 0.8333, 0.8333, 0.1096], ["Si", 0.6667, 1.0, 0.1096], ["Si", 0.8333, 0.3333, 0.1096], ["Si", 0.0, 0.6667, 0.1096], ["Si", 0.0, 0.1667, 0.1096], ["C", 0.1667, 0.6667, 0.1233], ["C", 0.3333, 0.0, 0.1233], ["C", 0.1667, 0.1667, 0.1233], ["C", 0.3333, 0.5, 0.1233], ["C", 0.5, 0.8333, 0.1233], ["C", 0.5, 0.3333, 0.1233], ["C", 0.6667, 0.6667, 0.1233], ["C", 0.8333, 0.0, 0.1233], ["C", 0.6667, 0.1667, 0.1233], ["C", 0.8333, 0.5, 0.1233], ["C", 0.0, 0.8333, 0.1233], ["C", 0.0, 0.3333, 0.1233], ["Si", 0.1667, 0.6667, 0.1644], ["Si", 0.3333, 0.0, 0.1644], ["Si", 0.1667, 0.1667, 0.1644], ["Si", 0.3333, 0.5, 0.1644], ["Si", 0.5, 0.8333, 0.1644], ["Si", 0.5, 0.3333, 0.1644], ["Si", 0.6667, 0.6667, 0.1644], ["Si", 0.8333, 0.0, 0.1644], ["Si", 0.6667, 0.1667, 0.1644], ["Si", 0.8333, 0.5, 0.1644], ["Si", 0.0, 0.8333, 0.1644], ["Si", 0.0, 0.3333, 0.1644], ["C", 1.0, 0.5, 0.178], ["C", 0.1667, 0.8333, 0.178], ["C", 0.0, 0.0, 0.178], ["C", 0.1667, 0.3333, 0.178], ["C", 0.3333, 0.6667, 0.178], ["C", 0.3333, 0.1667, 0.178], ["C", 0.5, 0.5, 0.178], ["C", 0.6667, 0.8333, 0.178], ["C", 0.5, 1.0, 0.178], ["C", 0.6667, 0.3333, 0.178], ["C", 0.8333, 0.6667, 0.178], ["C", 0.8333, 0.1667, 0.178], ["Si", 1.0, 0.5, 0.2192], ["Si", 0.1667, 0.8333, 0.2192], ["Si", 0.0, 0.0, 0.2192], ["Si", 0.1667, 0.3333, 0.2192], ["Si", 0.3333, 0.6667, 0.2192], ["Si", 0.3333, 0.1667, 0.2192], ["Si", 0.5, 0.5, 0.2192], ["Si", 0.6667, 0.8333, 0.2192], ["Si", 0.5, 1.0, 0.2192], ["Si", 0.6667, 0.3333, 0.2192], ["Si", 0.8333, 0.6667, 0.2192], ["Si", 0.8333, 0.1667, 0.2192], ["C", 0.1667, 0.6667, 0.2329], ["C", 0.3333, 0.0, 0.2329], ["C", 0.1667, 0.1667, 0.2329], ["C", 0.3333, 0.5, 0.2329], ["C", 0.5, 0.8333, 0.2329], ["C", 0.5, 0.3333, 0.2329], ["C", 0.6667, 0.6667, 0.2329], ["C", 0.8333, 0.0, 0.2329], ["C", 0.6667, 0.1667, 0.2329], ["C", 0.8333, 0.5, 0.2329], ["C", 0.0, 0.8333, 0.2329], ["C", 0.0, 0.3333, 0.2329], ["H", 0.1667, 0.6667, 0.2562], ["H", 0.3333, 0.0, 0.2562], ["H", 0.1667, 0.1667, 0.2562], ["H", 0.3333, 0.5, 0.2562], ["H", 0.5, 0.8333, 0.2562], ["H", 0.5, 0.3333, 0.2562], ["H", 0.6667, 0.6667, 0.2562], ["H", 0.8333, 0.0, 0.2562], ["H", 0.6667, 0.1667, 0.2562], ["H", 0.8333, 0.5, 0.2562], ["H", 0.0, 0.8333, 0.2562], ["H", 0.0, 0.3333, 0.2562], ["O", 0.6792, 0.1845, 0.8608], ["Si", 0.7368, 0.8622, 0.8588], ["O", 0.5084, 0.9765, 0.6301], ["O", 0.2205, 0.9628, 0.8465], ["Mg", 0.8914, 0.1644, 0.8803], ["Si", 0.2342, 0.3511, 0.847], ["O", 0.5735, 0.096, 0.7445], ["O", 0.7569, 0.4724, 0.7768], ["O", 0.2246, 0.5513, 0.7148], ["O", 0.2559, 0.3465, 0.7435], ["O", 0.1093, 0.2986, 0.8711], ["Si", 0.4646, 0.9328, 0.7554], ["O", 0.1829, 0.8601, 0.6343], ["Mg", 0.4868, 0.5444, 0.8951], ["Mg", 0.6242, 0.8857, 0.9247], ["O", 0.5199, 0.3577, 0.7455], ["O", 0.6603, 0.3248, 0.6336], ["O", 0.6345, 0.6966, 0.9199], ["Si", 0.5115, 0.8459, 0.8131], ["O", 0.3411, 0.1937, 0.965], ["Si", 0.6289, 0.4999, 0.7668], ["O", 0.1958, 0.0658, 0.9198], ["O", 0.6806, 0.1062, 0.9224], ["O", 0.3262, 0.5721, 0.9096], ["O", 0.1667, 0.3685, 0.6304], ["Si", 0.8351, 0.3929, 0.6977], ["O", 0.1396, 0.6627, 0.9187], ["Si", 0.3527, 0.2045, 0.9294], ["Mg", 0.1921, 0.3688, 0.9098], ["Mg", 0.6815, 0.5088, 0.6558], ["Mg", 0.3129, 0.3372, 0.6585], ["O", 0.9894, 0.0044, 0.6314], ["O", 0.6875, 0.879, 0.7269], ["O", 0.8075, 0.6663, 0.9644], ["O", 0.979, 0.828, 0.9167], ["O", 0.8471, 0.1742, 0.968], ["O", 0.2057, 0.0516, 0.7924], ["Si", 0.0191, 0.0513, 0.6652], ["Si", 0.29, 0.5135, 0.7428], ["Mg", 0.5508, 0.024, 0.8872], ["O", 0.6338, 0.9558, 0.6727], ["O", 0.0046, 0.9965, 0.964], ["O", 0.3454, 0.7117, 0.82], ["Si", 0.208, 0.5645, 0.8056], ["Si", 0.5914, 0.1527, 0.9431], ["Mg", 0.7254, 0.2851, 0.7603], ["O", 0.3845, 0.3076, 0.696], ["O", 0.9509, 0.3629, 0.6799], ["O", 0.7062, 0.697, 0.8651], ["O", 0.6755, 0.9307, 0.8826], ["O", 0.6424, 0.7035, 0.6908], ["O", 0.0674, 0.5809, 0.8135], ["O", 0.8624, 0.1966, 0.6325], ["O", 0.7249, 0.2429, 0.804], ["Si", 0.2665, 0.0121, 0.6552], ["Si", 0.2843, 0.0987, 0.8241], ["O", 0.2313, 0.5572, 0.7711], ["O", 0.3943, 0.747, 0.6771], ["Si", 0.9795, 0.3132, 0.9516], ["O", 0.2363, 0.2102, 0.835], ["O", 0.1531, 0.8636, 0.9632], ["O", 0.1332, 0.7171, 0.6942], ["O", 0.4016, 0.4585, 0.8567], ["Si", 0.2798, 0.7162, 0.7026], ["Si", 0.214, 0.9745, 0.7621], ["O", 0.5061, 0.0181, 0.9661], ["Mg", 0.531, 0.4327, 0.8292], ["Si", 0.4947, 0.8266, 0.6483], ["Si", 0.6237, 0.7026, 0.727], ["Mg", 0.4829, 0.1417, 0.7108], ["O", 0.5251, 0.5246, 0.966], ["O", 0.9822, 0.2881, 0.918], ["O", 0.5359, 0.5129, 0.7921], ["O", 0.3663, 0.344, 0.9146], ["O", 0.0117, 0.486, 0.6326], ["O", 0.192, 0.421, 0.8199], ["Si", 0.357, 0.2859, 0.7304], ["Si", 0.6063, 0.1607, 0.8292], ["O", 0.4681, 0.1998, 0.8256], ["Si", 0.7983, 0.6064, 0.8667], ["O", 0.661, 0.3011, 0.9636], ["O", 0.331, 0.6851, 0.9612], ["O", 0.295, 0.1108, 0.7373], ["O", 0.6744, 0.2571, 0.6929], ["Mg", 0.6237, 0.1442, 0.6572], ["O", 0.4287, 0.8518, 0.9134], ["O", 0.074, 0.8378, 0.7501], ["O", 0.3787, 0.8322, 0.7277], ["O", 0.8406, 0.541, 0.6852], ["O", 0.5348, 0.8668, 0.7782], ["O", 0.3147, 0.1545, 0.6327], ["O", 0.4634, 0.6113, 0.7394], ["O", 0.4784, 0.1661, 0.9206], ["Mg", 0.9496, 0.6294, 0.9208], ["O", 0.8804, 0.9574, 0.6848], ["O", 0.6705, 0.8208, 0.9663], ["O", 0.3347, 0.9335, 0.7738], ["O", 0.9774, 0.4597, 0.9639], ["O", 0.7144, 0.6406, 0.7438], ["O", 0.3544, 0.698, 0.6287], ["Mg", 0.9719, 0.6597, 0.7274], ["O", 0.1359, 0.3333, 0.9644], ["Si", 0.6617, 0.6699, 0.9521], ["Mg", 0.1356, 0.7585, 0.8367], ["Mg", 0.8479, 0.4607, 0.8122], ["O", 0.4931, 0.4771, 0.6347], ["O", 0.0741, 0.2218, 0.6697], ["Mg", 0.0109, 0.6525, 0.6579], ["Si", 0.0808, 0.9343, 0.9413], ["O", 0.9086, 0.9822, 0.8609], ["O", 0.6277, 0.8098, 0.6315], ["O", 0.8507, 0.6606, 0.6331], ["O", 0.8785, 0.4266, 0.7316], ["O", 0.5056, 0.9824, 0.8272], ["O", 0.7774, 0.5342, 0.8979], ["Mg", 0.0464, 0.9211, 0.8755], ["Si", 0.0101, 0.3261, 0.6502], ["O", 0.1422, 0.013, 0.6754], ["Si", 0.7118, 0.8856, 0.6912], ["Si", 0.2995, 0.6949, 0.9242], ["O", 0.4033, 0.0424, 0.674], ["O", 0.6447, 0.8387, 0.8282], ["O", 0.7293, 0.4887, 0.8405], ["O", 0.968, 0.7214, 0.8591]]}, "structure_after_r2scan": {"lattice_angstrom": [[9.228, 5.328, 0.0], [-9.228, 5.328, 0.0], [0.0, 0.0, 45.947]], "sites_fractional": [["Si", 0.0009, 0.4961, 0.5967], ["Si", 0.1701, 0.8368, 0.5972], ["Si", 0.997, 0.9993, 0.5964], ["Si", 0.1683, 0.3399, 0.5949], ["Si", 0.3364, 0.6694, 0.5947], ["Si", 0.3325, 0.165, 0.5962], ["Si", 0.4994, 0.4954, 0.599], ["Si", 0.6603, 0.8258, 0.5966], ["Si", 0.5028, 0.9938, 0.5945], ["Si", 0.6656, 0.3299, 0.5982], ["Si", 0.8375, 0.6645, 0.5981], ["Si", 0.8377, 0.1685, 0.5962], ["C", 0.1655, 0.6672, 0.5836], ["C", 0.336, 0.0, 0.5832], ["C", 0.1662, 0.1679, 0.5835], ["C", 0.3374, 0.5014, 0.5827], ["C", 0.5014, 0.8315, 0.5801], ["C", 0.4993, 0.3306, 0.5835], ["C", 0.6682, 0.6626, 0.5844], ["C", 0.8299, 0.9971, 0.5836], ["C", 0.6684, 0.1654, 0.5835], ["C", 0.8337, 0.4967, 0.5836], ["C", 0.0022, 0.8344, 0.5837], ["C", 0.0007, 0.3329, 0.5814], ["Si", 0.1657, 0.6669, 0.542], ["Si", 0.3337, 0.9999, 0.5417], ["Si", 0.1666, 0.1671, 0.5419], ["Si", 0.3349, 0.5004, 0.5417], ["Si", 0.5006, 0.833, 0.5406], ["Si", 0.5, 0.3331, 0.5422], ["Si", 0.6666, 0.6653, 0.5426], ["Si", 0.832, 0.9992, 0.542], ["Si", 0.6673, 0.1668, 0.5419], ["Si", 0.8331, 0.4991, 0.5423], ["Si", 0.0001, 0.833, 0.5422], ["Si", 0.9997, 0.3333, 0.5411], ["C", 0.1667, 0.5, 0.5281], ["C", 0.3333, 0.8333, 0.5281], ["C", 0.1667, 1.0, 0.5281], ["C", 0.3333, 0.3333, 0.5281], ["C", 0.5, 0.6667, 0.5281], ["C", 0.5, 0.1667, 0.5281], ["C", 0.6667, 0.5, 0.5281], ["C", 0.8333, 0.8333, 0.5281], ["C", 0.6667, 1.0, 0.5281], ["C", 0.8333, 0.3333, 0.5281], ["C", 0.0, 0.6667, 0.5281], ["C", 0.0, 0.1667, 0.5281], ["Si", 0.1667, 0.5, 0.4868], ["Si", 0.3333, 0.8333, 0.4868], ["Si", 0.1667, 1.0, 0.4868], ["Si", 0.3333, 0.3333, 0.4868], ["Si", 0.5, 0.6667, 0.4868], ["Si", 0.5, 0.1667, 0.4868], ["Si", 0.6667, 0.5, 0.4868], ["Si", 0.8333, 0.8333, 0.4868], ["Si", 0.6667, 1.0, 0.4868], ["Si", 0.8333, 0.3333, 0.4868], ["Si", 0.0, 0.6667, 0.4868], ["Si", 0.0, 0.1667, 0.4868], ["C", 0.1667, 0.6667, 0.4731], ["C", 0.3333, 0.0, 0.4731], ["C", 0.1667, 0.1667, 0.4731], ["C", 0.3333, 0.5, 0.4731], ["C", 0.5, 0.8333, 0.4731], ["C", 0.5, 0.3333, 0.4731], ["C", 0.6667, 0.6667, 0.4731], ["C", 0.8333, 0.0, 0.4731], ["C", 0.6667, 0.1667, 0.4731], ["C", 0.8333, 0.5, 0.4731], ["C", 0.0, 0.8333, 0.4731], ["C", 0.0, 0.3333, 0.4731], ["Si", 0.1667, 0.6667, 0.432], ["Si", 0.3333, 0.0, 0.432], ["Si", 0.1667, 0.1667, 0.432], ["Si", 0.3333, 0.5, 0.432], ["Si", 0.5, 0.8333, 0.432], ["Si", 0.5, 0.3333, 0.432], ["Si", 0.6667, 0.6667, 0.432], ["Si", 0.8333, 0.0, 0.432], ["Si", 0.6667, 0.1667, 0.432], ["Si", 0.8333, 0.5, 0.432], ["Si", 0.0, 0.8333, 0.432], ["Si", 0.0, 0.3333, 0.432], ["C", 1.0, 0.5, 0.4185], ["C", 0.1667, 0.8333, 0.4185], ["C", 0.0, 0.0, 0.4185], ["C", 0.1667, 0.3333, 0.4185], ["C", 0.3333, 0.6667, 0.4185], ["C", 0.3333, 0.1667, 0.4185], ["C", 0.5, 0.5, 0.4185], ["C", 0.6667, 0.8333, 0.4185], ["C", 0.5, 1.0, 0.4185], ["C", 0.6667, 0.3333, 0.4185], ["C", 0.8333, 0.6667, 0.4185], ["C", 0.8333, 0.1667, 0.4185], ["Si", 1.0, 0.5, 0.3772], ["Si", 0.1667, 0.8333, 0.3772], ["Si", 0.0, 0.0, 0.3772], ["Si", 0.1667, 0.3333, 0.3772], ["Si", 0.3333, 0.6667, 0.3772], ["Si", 0.3333, 0.1667, 0.3772], ["Si", 0.5, 0.5, 0.3772], ["Si", 0.6667, 0.8333, 0.3772], ["Si", 0.5, 1.0, 0.3772], ["Si", 0.6667, 0.3333, 0.3772], ["Si", 0.8333, 0.6667, 0.3772], ["Si", 0.8333, 0.1667, 0.3772], ["C", 0.1667, 0.6667, 0.3635], ["C", 0.3333, 0.0, 0.3635], ["C", 0.1667, 0.1667, 0.3635], ["C", 0.3333, 0.5, 0.3635], ["C", 0.5, 0.8333, 0.3635], ["C", 0.5, 0.3333, 0.3635], ["C", 0.6667, 0.6667, 0.3635], ["C", 0.8333, 0.0, 0.3635], ["C", 0.6667, 0.1667, 0.3635], ["C", 0.8333, 0.5, 0.3635], ["C", 0.0, 0.8333, 0.3635], ["C", 0.0, 0.3333, 0.3635], ["H", 0.1667, 0.6667, 0.3402], ["H", 0.3333, 0.0, 0.3402], ["H", 0.1667, 0.1667, 0.3402], ["H", 0.3333, 0.5, 0.3402], ["H", 0.5, 0.8333, 0.3402], ["H", 0.5, 0.3333, 0.3402], ["H", 0.6667, 0.6667, 0.3402], ["H", 0.8333, 0.0, 0.3402], ["H", 0.6667, 0.1667, 0.3402], ["H", 0.8333, 0.5, 0.3402], ["H", 0.0, 0.8333, 0.3402], ["H", 0.0, 0.3333, 0.3402], ["Si", 0.9971, 0.4985, 0.0003], ["Si", 0.163, 0.8375, 0.9986], ["Si", 0.9994, 0.9989, 0.9993], ["Si", 0.1634, 0.3342, 0.0001], ["Si", 0.3316, 0.6706, 0.9965], ["Si", 0.3342, 0.1714, 0.9998], ["Si", 0.5007, 0.5011, 0.001], ["Si", 0.6659, 0.8336, 0.0016], ["Si", 0.5014, 0.0024, 0.0001], ["Si", 0.6653, 0.3268, 0.9986], ["Si", 0.8292, 0.6656, 0.0009], ["Si", 0.8338, 0.1673, 0.0026], ["C", 0.1649, 0.6691, 0.0115], ["C", 0.3324, 0.0017, 0.0126], ["C", 0.1653, 0.1675, 0.013], ["C", 0.332, 0.5021, 0.012], ["C", 0.4979, 0.8335, 0.0128], ["C", 0.5021, 0.3342, 0.0133], ["C", 0.6656, 0.6675, 0.0153], ["C", 0.8339, 0.9998, 0.0137], ["C", 0.6665, 0.1659, 0.0147], ["C", 0.8301, 0.4981, 0.0125], ["C", 0.9969, 0.8323, 0.0137], ["C", 0.0001, 0.3354, 0.0153], ["Si", 0.1666, 0.6673, 0.0538], ["Si", 0.333, 0.0001, 0.0542], ["Si", 0.1662, 0.1667, 0.0545], ["Si", 0.3328, 0.5007, 0.054], ["Si", 0.499, 0.8329, 0.0544], ["Si", 0.5008, 0.3333, 0.0546], ["Si", 0.6666, 0.6668, 0.0555], ["Si", 0.8337, 0.9997, 0.055], ["Si", 0.6664, 0.1667, 0.0552], ["Si", 0.8323, 0.4992, 0.0544], ["Si", 0.9994, 0.8331, 0.0547], ["Si", 0.0003, 0.334, 0.0555], ["C", 0.1667, 0.5, 0.0684], ["C", 0.3333, 0.8333, 0.0684], ["C", 0.1667, 1.0, 0.0684], ["C", 0.3333, 0.3333, 0.0684], ["C", 0.5, 0.6667, 0.0684], ["C", 0.5, 0.1667, 0.0684], ["C", 0.6667, 0.5, 0.0684], ["C", 0.8333, 0.8333, 0.0684], ["C", 0.6667, 1.0, 0.0684], ["C", 0.8333, 0.3333, 0.0684], ["C", 0.0, 0.6667, 0.0684], ["C", 0.0, 0.1667, 0.0684], ["Si", 0.1667, 0.5, 0.1096], ["Si", 0.3333, 0.8333, 0.1096], ["Si", 0.1667, 1.0, 0.1096], ["Si", 0.3333, 0.3333, 0.1096], ["Si", 0.5, 0.6667, 0.1096], ["Si", 0.5, 0.1667, 0.1096], ["Si", 0.6667, 0.5, 0.1096], ["Si", 0.8333, 0.8333, 0.1096], ["Si", 0.6667, 1.0, 0.1096], ["Si", 0.8333, 0.3333, 0.1096], ["Si", 0.0, 0.6667, 0.1096], ["Si", 0.0, 0.1667, 0.1096], ["C", 0.1667, 0.6667, 0.1233], ["C", 0.3333, 0.0, 0.1233], ["C", 0.1667, 0.1667, 0.1233], ["C", 0.3333, 0.5, 0.1233], ["C", 0.5, 0.8333, 0.1233], ["C", 0.5, 0.3333, 0.1233], ["C", 0.6667, 0.6667, 0.1233], ["C", 0.8333, 0.0, 0.1233], ["C", 0.6667, 0.1667, 0.1233], ["C", 0.8333, 0.5, 0.1233], ["C", 0.0, 0.8333, 0.1233], ["C", 0.0, 0.3333, 0.1233], ["Si", 0.1667, 0.6667, 0.1644], ["Si", 0.3333, 0.0, 0.1644], ["Si", 0.1667, 0.1667, 0.1644], ["Si", 0.3333, 0.5, 0.1644], ["Si", 0.5, 0.8333, 0.1644], ["Si", 0.5, 0.3333, 0.1644], ["Si", 0.6667, 0.6667, 0.1644], ["Si", 0.8333, 0.0, 0.1644], ["Si", 0.6667, 0.1667, 0.1644], ["Si", 0.8333, 0.5, 0.1644], ["Si", 0.0, 0.8333, 0.1644], ["Si", 0.0, 0.3333, 0.1644], ["C", 1.0, 0.5, 0.178], ["C", 0.1667, 0.8333, 0.178], ["C", 0.0, 0.0, 0.178], ["C", 0.1667, 0.3333, 0.178], ["C", 0.3333, 0.6667, 0.178], ["C", 0.3333, 0.1667, 0.178], ["C", 0.5, 0.5, 0.178], ["C", 0.6667, 0.8333, 0.178], ["C", 0.5, 1.0, 0.178], ["C", 0.6667, 0.3333, 0.178], ["C", 0.8333, 0.6667, 0.178], ["C", 0.8333, 0.1667, 0.178], ["Si", 1.0, 0.5, 0.2192], ["Si", 0.1667, 0.8333, 0.2192], ["Si", 0.0, 0.0, 0.2192], ["Si", 0.1667, 0.3333, 0.2192], ["Si", 0.3333, 0.6667, 0.2192], ["Si", 0.3333, 0.1667, 0.2192], ["Si", 0.5, 0.5, 0.2192], ["Si", 0.6667, 0.8333, 0.2192], ["Si", 0.5, 1.0, 0.2192], ["Si", 0.6667, 0.3333, 0.2192], ["Si", 0.8333, 0.6667, 0.2192], ["Si", 0.8333, 0.1667, 0.2192], ["C", 0.1667, 0.6667, 0.2329], ["C", 0.3333, 0.0, 0.2329], ["C", 0.1667, 0.1667, 0.2329], ["C", 0.3333, 0.5, 0.2329], ["C", 0.5, 0.8333, 0.2329], ["C", 0.5, 0.3333, 0.2329], ["C", 0.6667, 0.6667, 0.2329], ["C", 0.8333, 0.0, 0.2329], ["C", 0.6667, 0.1667, 0.2329], ["C", 0.8333, 0.5, 0.2329], ["C", 0.0, 0.8333, 0.2329], ["C", 0.0, 0.3333, 0.2329], ["H", 0.1667, 0.6667, 0.2562], ["H", 0.3333, 0.0, 0.2562], ["H", 0.1667, 0.1667, 0.2562], ["H", 0.3333, 0.5, 0.2562], ["H", 0.5, 0.8333, 0.2562], ["H", 0.5, 0.3333, 0.2562], ["H", 0.6667, 0.6667, 0.2562], ["H", 0.8333, 0.0, 0.2562], ["H", 0.6667, 0.1667, 0.2562], ["H", 0.8333, 0.5, 0.2562], ["H", 0.0, 0.8333, 0.2562], ["H", 0.0, 0.3333, 0.2562], ["O", 0.6815, 0.1802, 0.8612], ["Si", 0.7371, 0.8356, 0.8579], ["O", 0.5093, 0.9742, 0.6302], ["O", 0.2113, 0.9329, 0.8449], ["Mg", 0.8528, 0.204, 0.8856], ["Si", 0.229, 0.333, 0.8472], ["O", 0.5692, 0.0806, 0.7455], ["O", 0.7548, 0.4602, 0.777], ["O", 0.2257, 0.5421, 0.7143], ["O", 0.2542, 0.3364, 0.7434], ["O", 0.1005, 0.2958, 0.8702], ["Si", 0.4576, 0.92, 0.7573], ["O", 0.1819, 0.8568, 0.6342], ["Mg", 0.4818, 0.5306, 0.8961], ["Mg", 0.6381, 0.8821, 0.9236], ["O", 0.5172, 0.3493, 0.7465], ["O", 0.6586, 0.3211, 0.6336], ["O", 0.6378, 0.6879, 0.9196], ["Si", 0.4995, 0.8197, 0.8152], ["O", 0.3404, 0.1908, 0.9648], ["Si", 0.6307, 0.4927, 0.7666], ["O", 0.1956, 0.054, 0.9201], ["O", 0.6867, 0.1093, 0.9192], ["O", 0.3274, 0.5642, 0.9111], ["O", 0.1645, 0.3643, 0.6305], ["Si", 0.8321, 0.3848, 0.6981], ["O", 0.1525, 0.6706, 0.9172], ["Si", 0.3496, 0.1957, 0.9293], ["Mg", 0.1869, 0.3631, 0.9083], ["Mg", 0.6795, 0.5051, 0.6558], ["Mg", 0.314, 0.3331, 0.6588], ["O", 0.9871, 0.0001, 0.6316], ["O", 0.687, 0.8683, 0.7274], ["O", 0.8078, 0.6628, 0.9647], ["O", 0.9755, 0.8164, 0.9165], ["O", 0.8498, 0.1802, 0.9671], ["O", 0.2031, 0.0502, 0.793], ["Si", 0.0171, 0.0461, 0.6654], ["Si", 0.2901, 0.5036, 0.7425], ["Mg", 0.5479, 0.9947, 0.8828], ["O", 0.6325, 0.95, 0.6733], ["O", 0.0036, 0.9906, 0.9635], ["O", 0.3285, 0.6913, 0.821], ["Si", 0.1988, 0.5378, 0.8053], ["Si", 0.5966, 0.152, 0.9416], ["Mg", 0.7218, 0.272, 0.7604], ["O", 0.3845, 0.3002, 0.6962], ["O", 0.9488, 0.3569, 0.6799], ["O", 0.6945, 0.6633, 0.8664], ["O", 0.6926, 0.9222, 0.8813], ["O", 0.6405, 0.6966, 0.6903], ["O", 0.0555, 0.5476, 0.8138], ["O", 0.8609, 0.1927, 0.6323], ["O", 0.7172, 0.2219, 0.804], ["Si", 0.2649, 0.0072, 0.6552], ["Si", 0.2787, 0.0799, 0.8252], ["O", 0.2304, 0.5465, 0.7708], ["O", 0.3925, 0.7461, 0.6777], ["Si", 0.984, 0.3241, 0.9523], ["O", 0.2327, 0.1854, 0.841], ["O", 0.1486, 0.8538, 0.9632], ["O", 0.1294, 0.7079, 0.6951], ["O", 0.3936, 0.4552, 0.8569], ["Si", 0.2768, 0.7081, 0.7032], ["Si", 0.2107, 0.9685, 0.7634], ["O", 0.5173, 0.017, 0.9648], ["Mg", 0.5666, 0.531, 0.8315], ["Si", 0.4934, 0.8237, 0.6486], ["Si", 0.6242, 0.6922, 0.7266], ["Mg", 0.4803, 0.1237, 0.7114], ["O", 0.5245, 0.5217, 0.9658], ["O", 0.9846, 0.3133, 0.9183], ["O", 0.5482, 0.5268, 0.7909], ["O", 0.3583, 0.3325, 0.9142], ["O", 0.01, 0.4815, 0.6326], ["O", 0.1954, 0.3955, 0.8173], ["Si", 0.3565, 0.2763, 0.7306], ["Si", 0.6011, 0.1432, 0.8297], ["O", 0.4575, 0.1612, 0.8253], ["Si", 0.7962, 0.5771, 0.8683], ["O", 0.6637, 0.2988, 0.963], ["O", 0.3322, 0.6852, 0.9615], ["O", 0.2951, 0.1013, 0.7377], ["O", 0.6721, 0.2464, 0.6937], ["Mg", 0.6233, 0.1418, 0.6571], ["O", 0.4421, 0.8444, 0.9128], ["O", 0.0717, 0.831, 0.751], ["O", 0.3723, 0.8194, 0.7294], ["O", 0.8358, 0.5313, 0.6852], ["O", 0.5257, 0.8534, 0.7807], ["O", 0.3139, 0.15, 0.6328], ["O", 0.4639, 0.6016, 0.7389], ["O", 0.4783, 0.1626, 0.9207], ["Mg", 0.9579, 0.6218, 0.9204], ["O", 0.8787, 0.9515, 0.685], ["O", 0.6715, 0.8171, 0.9657], ["O", 0.3296, 0.9247, 0.7755], ["O", 0.9832, 0.4698, 0.9645], ["O", 0.717, 0.6282, 0.7421], ["O", 0.3534, 0.6954, 0.6291], ["Mg", 0.9661, 0.6507, 0.7287], ["O", 0.1357, 0.3337, 0.9644], ["Si", 0.6631, 0.665, 0.9521], ["Mg", 0.133, 0.7284, 0.8371], ["Mg", 0.8359, 0.4386, 0.8126], ["O", 0.4917, 0.4737, 0.6345], ["O", 0.0717, 0.2164, 0.6697], ["Mg", 0.0074, 0.6453, 0.6584], ["Si", 0.0774, 0.9243, 0.941], ["O", 0.9047, 0.9253, 0.8523], ["O", 0.6257, 0.8067, 0.6316], ["O", 0.8495, 0.6561, 0.6332], ["O", 0.8763, 0.4189, 0.7318], ["O", 0.5178, 0.9601, 0.8331], ["O", 0.7803, 0.5053, 0.8994], ["Mg", 0.0445, 0.8962, 0.8733], ["Si", 0.0077, 0.3213, 0.6501], ["O", 0.1402, 0.0076, 0.6753], ["Si", 0.7101, 0.8787, 0.6916], ["Si", 0.307, 0.6924, 0.9246], ["O", 0.4005, 0.0345, 0.674], ["O", 0.6156, 0.7813, 0.8301], ["O", 0.7206, 0.4733, 0.8405], ["O", 0.9671, 0.6881, 0.8614]]}, "definitions": "The barrier for holes is the channel's valence edge less the insulator's, and that for electrons is the insulator's conduction edge less the channel's. By our own rule, the glass's valence edge passes over one filled level for every 20 anions, which in oxides usually puts it 0.2 to 0.7 eV under the highest, and with nitrogen can put it further. Its conduction edge passes over up to as many empty levels that are spread over fewer than ten atoms.", "run_times": ["r²SCAN and HSE06 on the channel's crystal (8 atoms): 8 s on 16 vCPUs (Intel Xeon).", "melt, quench and vibrations of the glass with PET-MAD, 6 runs (117 atoms): 1,470 to 2,475 s each on 4 vCPUs (AMD EPYC, Intel Xeon).", "r²SCAN relaxation of the glass in the DFT code, 6 runs (117 atoms): 83 to 596 s each on 16 vCPUs (AMD EPYC, Intel Xeon).", "levels of the glass in the DFT code, once with HSE06 and twice with dielectric-dependent PBE0, 6 runs (117 atoms): 192 to 571 s each on 16 vCPUs (AMD EPYC, Intel Xeon).", "melt and quench of the insulator on the channel with PET-MAD, 10 runs (292 atoms): 843 to 2,127 s each on 16 vCPUs (AMD EPYC, Intel Xeon).", "r²SCAN relaxation of the stack in the DFT code, 10 runs (388 atoms): 171 to 499 s each on 16 vCPUs (Intel Xeon)."]}